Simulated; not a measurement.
{"material": "amorphous SiO₂/largely crystalline HfO₂ with an oxide layer of 50% B and 50% V", "family": "dipole layers between amorphous silica and largely crystalline hafnia", "design": {"dopant": "B", "codopant": "V", "share": 50}, "added_cations_1e14_per_cm2": {"B": 3.63, "V": 3.63}, "method": "Learned potentials made this structure. NEP89 quenched the two films, and PET-MAD relaxed them, and then, with every mass set to 25 u, melted the middle of the stack at 5000 K, held it at 3200 K for 4.5 ps, cooled it to 1400 K in 9 ps and then to 100 K, and relaxed it. r²SCAN at 500 eV (PAW, Γ point, dipole correction) then relaxed it for up to 12 steps, towards 0.12 eV/Å. Atoms tagged 0 stayed where the potentials put them, and those tagged 2 moved as one body. The undoped stacks' and crystalline oxides' values were calculated beforehand in the DFT code, with the same PAW files. A threshold shift is the vacuum step of a blank, which is the same stack with a layer of HfO₂, less this stack's.", "check_against_measurements": "This method missed its check: for six elements, differences between mean shifts were 0.32 V off, where 0.25 was allowed and predicting no change gives 0.44. That supports a large change's direction, and not its size. The other quantities are unchecked. No measured shift was compared for B. No measured shift was compared for V.", "limits": "There is no silicon channel, gate metal or fixed charge, and the layer was put at the interface by hand. The potentials have no explicit long-range electrostatics. PET-MAD's energies favour large dipoles more than r²SCAN's do, so it probably exaggerates differences between layers. The slab's free faces can set its gap. The melt's height is fixed by an assumed volume for each oxide, which the added thickness mostly repeats.", "note": "This is one small glass. Its step scatters from glass to glass by 0.6 to 1.2 V, depending on the layer, so only the mean of many is a prediction. A state's shares are as the DFT code divides it among the atoms, and another division would give other shares.", "zero_of_the_shifts": "The blank only adds HfO₂ to HfO₂, which should shift nothing, yet its vacuum step lies 0.26 ± 0.05 V from that of the stack with no layer, for an unknown cause. So the zero of these shifts is unsure by about that much, and those from the blank were mostly more negative than the measured ones. This layer's mean shift is negative from the blank and positive from the stack with no layer, so the calculation doesn't show which way it moves a threshold.", "threshold_shift_of_all_cells_V": {"mean": -0.164, "standard_error": 0.074, "cells": 119, "mean_from_the_stack_with_no_layer": 0.111}, "r2SCAN": {"vacuum_step_hafnia_less_silica_eV": -0.618, "slab_gap_eV": 1.953, "highest_filled_state_shares": {"O": 0.95, "Si": 0.0, "Hf": 0.05, "B": 0.0, "V": 0.0}, "lowest_empty_state_shares": {"O": 0.26, "Si": 0.01, "Hf": 0.01, "B": 0.01, "V": 0.71}, "threshold_shift_V": -1.381, "largest_force_left_eV_per_angstrom": 0.087, "dopants": {"B": {"effective_coordination_number": 2.98, "oxygen_bond_angstrom": 1.373, "share_of_its_oxygens_on_Si": 0.33, "share_of_its_oxygens_on_Hf": 0.5}, "V": {"effective_coordination_number": 3.71, "oxygen_bond_angstrom": 1.716, "share_of_its_oxygens_on_Si": 0.25, "share_of_its_oxygens_on_Hf": 0.5}}, "Si_O_Si_bridges": 44, "oxygens_on_one_Si": 8, "O_O_bonds": 0}, "HSE06_on_that_structure": {"vacuum_step_hafnia_less_silica_eV": -0.688, "slab_gap_eV": 3.165}, "structure_from_the_learned_potentials": {"cell_angstrom": [10.5, 10.5, 29.0], "elements": "O O O O Si O O Si O O O Si O O Si O O Si O O O O O O O O O O Si O Si O Si O O Si O Si O O O O Si O Si O O Si O O Si Si Si O O Si O O O O O Si Si O Si Si O Si Si Si O O O O O O O O O O O Hf Hf O Hf Hf O O O O O O O O O O O O O Hf O Hf O Hf O O O Hf O O O O Hf O O O O O Hf O Hf O Hf Hf Hf Hf Hf Hf Hf Hf O O O Hf Hf O O Hf O O O Hf O Hf B O O O B O O O B O V O O V O B O V O V O O O O", "tags": "101111010100111100110011010010011000100010010101010101110000000101001001112111112221212111222121222222121211122211112212112111112122122222221112111111111111111111111111", "positions_angstrom": [[1.332, 1.859, 9.854], [8.316, 8.392, 5.309], [6.584, 4.412, 10.807], [1.718, 9.8, 13.073], [2.713, 2.226, 10.676], [10.496, 5.55, 12.154], [6.318, 6.711, 5.13], [2.529, 0.654, 13.467], [1.421, 1.264, 5.384], [6.137, 0.587, 10.211], [6.534, 1.057, 5.809], [5.37, 5.598, 5.822], [6.012, 7.139, 10.881], [4.514, 5.385, 9.507], [7.288, 8.163, 11.144], [2.828, 3.812, 10.932], [9.181, 1.003, 5.45], [1.27, 0.757, 8.681], [7.119, 9.554, 11.991], [7.778, 1.905, 11.477], [0.269, 9.429, 5.585], [5.67, 9.144, 5.617], [8.296, 7.16, 11.929], [3.104, 7.524, 8.681], [2.613, 5.385, 7.425], [8.15, 4.088, 12.772], [7.86, 4.992, 7.987], [8.038, 2.604, 7.167], [5.453, 5.586, 10.811], [3.978, 0.631, 5.585], [2.709, 4.539, 6.041], [9.571, 6.282, 9.822], [2.73, 8.732, 9.69], [3.137, 3.019, 6.338], [5.168, 0.045, 7.882], [8.206, 8.943, 8.209], [1.461, 9.72, 9.301], [0.126, 0.5, 5.968], [1.202, 4.577, 5.449], [2.591, 0.856, 7.754], [2.78, 1.469, 12.095], [9.595, 8.329, 7.631], [6.825, 8.054, 5.892], [4.395, 5.282, 12.032], [2.78, 1.459, 6.253], [3.967, 1.814, 9.736], [8.992, 4.563, 5.647], [9.756, 6.766, 11.365], [10.44, 6.802, 5.656], [3.941, 0.272, 14.177], [10.389, 5.257, 6.13], [1.62, 8.328, 12.413], [3.793, 6.082, 8.266], [0.144, 8.057, 11.8], [8.996, 3.806, 10.03], [6.753, 0.638, 11.696], [3.939, 5.173, 5.153], [8.042, 10.459, 7.644], [7.034, 8.044, 7.521], [0.086, 0.824, 7.58], [4.993, 6.322, 7.223], [9.786, 8.22, 6.015], [7.77, 4.099, 6.637], [8.009, 8.726, 9.785], [9.235, 4.966, 8.856], [4.781, 0.448, 9.389], [6.305, 4.276, 5.978], [5.329, 0.082, 6.26], [7.895, 3.516, 11.233], [7.97, 1.132, 6.532], [10.423, 5.112, 7.764], [2.556, 8.046, 11.142], [2.622, 1.523, 19.614], [6.857, 4.658, 18.865], [5.758, 7.055, 23.815], [7.166, 7.407, 19.452], [2.983, 1.494, 16.882], [4.178, 4.973, 17.77], [5.582, 1.824, 18.551], [2.441, 4.569, 13.127], [8.52, 1.804, 22.053], [1.8, 8.8, 23.442], [4.386, 0.052, 22.342], [0.144, 7.191, 16.187], [9.634, 3.554, 22.342], [0.512, 5.376, 16.705], [5.798, 5.298, 21.859], [1.624, 3.714, 19.293], [0.177, 8.893, 18.651], [7.125, 10.085, 19.791], [8.2, 7.05, 23.868], [2.948, 0.051, 23.866], [3.271, 5.302, 22.054], [9.649, 10.484, 20.274], [0.507, 7.053, 23.814], [9.339, 3.716, 20.286], [5.758, 3.551, 23.817], [0.55, 8.8, 21.857], [2.948, 3.551, 23.87], [1.8, 5.301, 23.442], [8.199, 0.051, 23.866], [7.052, 8.8, 23.443], [3.08, 7.813, 15.974], [1.8, 1.799, 23.442], [2.56, 9.562, 18.532], [0.548, 5.302, 21.855], [6.067, 0.275, 15.232], [1.086, 10.445, 19.677], [3.754, 3.596, 20.166], [3.271, 1.803, 22.053], [8.522, 8.801, 22.053], [8.52, 5.302, 22.052], [8.741, 8.837, 19.3], [4.23, 7.023, 20.088], [6.186, 8.086, 14.681], [6.223, 6.794, 16.59], [8.199, 3.553, 23.869], [5.798, 1.793, 21.86], [1.394, 8.409, 17.175], [0.548, 1.792, 21.858], [10.117, 2.897, 18.559], [4.559, 10.334, 20.244], [7.051, 1.8, 23.444], [5.573, 8.567, 19.75], [6.568, 9.207, 16.34], [8.453, 5.462, 19.741], [7.009, 1.534, 19.817], [6.029, 4.879, 17.177], [4.385, 3.553, 22.346], [4.06, 0.542, 18.426], [2.948, 7.051, 23.867], [5.799, 8.799, 21.859], [1.093, 10.208, 16.205], [9.636, 0.052, 22.34], [7.051, 5.301, 23.444], [3.271, 8.801, 22.052], [0.508, 3.553, 23.811], [4.386, 7.053, 22.343], [5.758, 0.052, 23.815], [0.507, 0.052, 23.814], [5.226, 9.358, 17.825], [3.124, 5.456, 19.313], [0.576, 3.057, 16.684], [9.636, 7.052, 22.34], [3.248, 4.548, 12.011], [3.991, 9.687, 9.962], [8.656, 2.182, 14.662], [2.125, 7.25, 13.533], [5.302, 0.512, 14.13], [5.817, 1.034, 12.956], [2.246, 5.309, 15.566], [1.73, 6.341, 18.122], [2.642, 2.892, 19.731], [0.543, 1.133, 18.226], [8.433, 3.726, 14.488], [9.518, 7.078, 20.204], [8.369, 2.005, 18.535], [0.654, 4.369, 13.233], [10.102, 4.584, 14.75], [5.76, 6.979, 15.279], [8.19, 9.131, 17.374], [1.418, 1.404, 16.311], [1.7, 1.585, 14.537], [3.067, 6.578, 14.864], [0.293, 2.985, 12.592], [9.553, 4.919, 18.038], [4.796, 6.103, 14.793], [7.177, 4.192, 15.616]]}, "structure_after_r2SCAN": {"cell_angstrom": [10.5, 10.5, 29.0], "elements": "O O O O Si O O Si O O O Si O O Si O O Si O O O O O O O O O O Si O Si O Si O O Si O Si O O O O Si O Si O O Si O O Si Si Si O O Si O O O O O Si Si O Si Si O Si Si Si O O O O O O O O O O O Hf Hf O Hf Hf O O O O O O O O O O O O O Hf O Hf O Hf O O O Hf O O O O Hf O O O O O Hf O Hf O Hf Hf Hf Hf Hf Hf Hf Hf O O O Hf Hf O O Hf O O O Hf O Hf B O O O B O O O B O V O O V O B O V O V O O O O", "tags": "101111010100111100110011010010011000100010010101010101110000000101001001112111112221212111222121222222121211122211112212112111112122122222221112111111111111111111111111", "positions_angstrom": [[1.339, 1.887, 9.82], [8.316, 8.392, 5.309], [6.59, 4.371, 10.7], [1.731, 9.78, 12.959], [2.725, 2.248, 10.627], [10.49, 5.565, 12.126], [6.318, 6.711, 5.13], [2.505, 0.641, 13.376], [1.421, 1.264, 5.384], [6.142, 0.566, 10.18], [6.534, 1.057, 5.809], [5.37, 5.598, 5.822], [6.037, 7.109, 10.835], [4.504, 5.372, 9.493], [7.286, 8.154, 11.136], [2.827, 3.83, 10.886], [9.181, 1.003, 5.45], [1.27, 0.757, 8.681], [7.107, 9.546, 11.974], [7.788, 1.878, 11.423], [0.269, 9.429, 5.585], [5.67, 9.144, 5.617], [8.294, 7.167, 11.937], [3.124, 7.542, 8.646], [2.613, 5.385, 7.425], [8.133, 4.086, 12.671], [7.86, 4.992, 7.987], [8.038, 2.604, 7.167], [5.48, 5.56, 10.767], [3.978, 0.631, 5.585], [2.709, 4.539, 6.041], [9.528, 6.282, 9.813], [2.729, 8.728, 9.673], [3.137, 3.019, 6.338], [5.168, 0.045, 7.882], [8.206, 8.943, 8.209], [1.459, 9.722, 9.298], [0.126, 0.5, 5.968], [1.202, 4.577, 5.449], [2.591, 0.856, 7.754], [2.797, 1.471, 12.025], [9.595, 8.329, 7.631], [6.825, 8.054, 5.892], [4.446, 5.243, 11.998], [2.78, 1.459, 6.253], [3.987, 1.838, 9.697], [8.992, 4.563, 5.647], [9.74, 6.775, 11.347], [10.44, 6.802, 5.656], [3.904, 0.275, 14.112], [10.389, 5.257, 6.13], [1.607, 8.296, 12.353], [3.793, 6.082, 8.266], [0.133, 8.074, 11.716], [9.028, 3.775, 9.991], [6.75, 0.626, 11.664], [3.939, 5.173, 5.153], [8.042, 10.459, 7.644], [7.034, 8.044, 7.521], [0.086, 0.824, 7.58], [4.993, 6.322, 7.223], [9.786, 8.22, 6.015], [7.77, 4.099, 6.637], [8.02, 8.722, 9.784], [9.235, 4.966, 8.856], [4.774, 0.452, 9.38], [6.305, 4.276, 5.978], [5.329, 0.082, 6.26], [7.895, 3.484, 11.158], [7.97, 1.132, 6.532], [10.423, 5.112, 7.764], [2.56, 7.989, 11.096], [2.514, 1.395, 19.395], [6.725, 4.56, 18.629], [5.648, 6.951, 23.582], [7.056, 7.288, 19.258], [2.842, 1.441, 16.721], [4.043, 4.882, 17.615], [5.457, 1.731, 18.325], [2.459, 4.618, 13.064], [8.411, 1.699, 21.82], [1.691, 8.696, 23.208], [4.277, -0.053, 22.109], [0.052, 7.068, 16.008], [9.524, 3.449, 22.109], [0.418, 5.294, 16.618], [5.689, 5.194, 21.626], [1.487, 3.578, 19.072], [0.087, 8.773, 18.46], [7.018, 9.971, 19.574], [8.09, 6.945, 23.634], [2.838, -0.053, 23.633], [3.162, 5.198, 21.821], [9.553, 10.389, 20.039], [0.397, 6.949, 23.58], [9.181, 3.593, 20.069], [5.648, 3.447, 23.584], [0.44, 8.695, 21.623], [2.839, 3.447, 23.636], [1.69, 5.197, 23.208], [8.089, -0.054, 23.632], [6.943, 8.696, 23.21], [3.038, 7.617, 15.894], [1.691, 1.695, 23.208], [2.465, 9.448, 18.305], [0.439, 5.198, 21.622], [6.05, 0.142, 15.103], [0.994, 10.322, 19.468], [3.618, 3.475, 19.952], [3.161, 1.698, 21.82], [8.413, 8.696, 21.819], [8.41, 5.198, 21.818], [8.642, 8.726, 19.108], [4.118, 6.926, 19.882], [6.039, 7.918, 14.47], [6.157, 6.679, 16.424], [8.089, 3.448, 23.636], [5.689, 1.689, 21.626], [1.286, 8.32, 16.97], [0.438, 1.688, 21.624], [9.958, 2.765, 18.372], [4.458, 10.24, 20.008], [6.941, 1.695, 23.21], [5.465, 8.452, 19.528], [6.498, 9.021, 16.156], [8.31, 5.364, 19.54], [6.863, 1.412, 19.612], [5.871, 4.746, 16.97], [4.276, 3.448, 22.112], [3.963, 0.426, 18.194], [2.839, 6.946, 23.634], [5.689, 8.695, 21.626], [0.985, 10.109, 16.005], [9.527, -0.052, 22.107], [6.942, 5.197, 23.21], [3.161, 8.697, 21.819], [0.398, 3.449, 23.578], [4.276, 6.949, 22.109], [5.649, -0.052, 23.582], [0.398, -0.053, 23.58], [5.134, 9.245, 17.605], [3.002, 5.354, 19.17], [0.411, 2.935, 16.498], [9.527, 6.948, 22.107], [3.27, 4.556, 11.959], [3.967, 9.706, 9.968], [8.641, 2.09, 14.47], [2.039, 7.212, 13.484], [5.269, 0.468, 14.043], [5.782, 1.038, 12.888], [2.135, 5.148, 15.455], [1.611, 6.252, 17.988], [2.514, 2.765, 19.502], [0.427, 1.018, 18.022], [8.394, 3.637, 14.364], [9.414, 6.958, 19.978], [8.226, 1.869, 18.328], [0.657, 4.371, 13.181], [10.04, 4.508, 14.632], [5.656, 6.824, 15.118], [8.118, 8.975, 17.178], [1.28, 1.322, 16.158], [1.611, 1.548, 14.39], [2.983, 6.406, 14.759], [0.32, 3.016, 12.469], [9.413, 4.801, 17.855], [4.705, 5.891, 14.71], [7.112, 4.058, 15.458]]}, "run_times": ["melt and quench of 2 cells with the learned potential PET-MAD, 64 runs (168 atoms): 3,073 to 8,856 s each on 4 vCPUs (AMD EPYC, Intel Xeon).", "r²SCAN relaxation, 128 runs (168 atoms): 133 to 904 s each on 16 vCPUs (AMD EPYC, Intel Xeon).", "HSE06 single point, 4 runs (168 atoms): 426 to 1,150 s each on 16 vCPUs (AMD EPYC, Intel Xeon)."]}